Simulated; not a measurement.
{"formula": "Cd3ZnSe4", "space_group": "P-43m", "property": "large polarons", "method": {"name": "r²SCAN+rVV10, by Fröhlich's model and Feynman's solution of it, from the band masses, the Born charges and the vibrations at Γ, with the response to a field in r²SCAN", "program": "dft", "known_error": "In our tests on six simple semiconductors and halides, the electrons' coupling lay within 20% of the value that follows from measurements in five (listed by Devreese, arXiv:cond-mat/0004497) and was half of it in CuCl (whose measured phonon we took from memory), and holes, edges of d or f bands and compounds of Pb, Bi or Po weren't tested."}, "notes": ["Spin–orbit coupling is left out. Where the edge is made of the p, d or f levels of Se, it can change a mass severalfold, and the other values change with the mass.", "Masses are in electron masses, at the polar phonons' energy from each band edge, and α is the Fröhlich coupling. The model leaves out short-range forces, which can trap a carrier whatever its α.", "The remaining notes are on the crystal's structure and ground state.", "The gap in r²SCAN+rVV10 is typically 20 to 30% too narrow, by our tests."], "caution": "Some of these results are doubtful; see the notes after them.", "values": {"electron_frohlich_coupling": 0.371, "electron_polaron_binding_meV": 9.8, "electron_polaron_mass_m_e": 0.11, "hole_frohlich_coupling": 1.0, "hole_polaron_binding_meV": 27, "hole_polaron_mass_m_e": 1.0, "mean_longitudinal_polar_phonon_meV": 26}, "structure": {"cell": {"a": 5.984}, "sites": [["Cd", "3c", 0, 0.5, 0.5], ["Zn", "1a", 0, 0, 0], ["Se", "4e", 0.2375, 0.2375, 0.2375]], "relaxed_in": "r²SCAN+rVV10", "starting_structure": "a calculated one from the Materials Project"}, "ground_state": {"method": "r²SCAN+rVV10", "program": "dft", "energy_above_hull_meV_per_atom": 9, "magnetic_order": "none"}, "notes_on_the_results": {"notes": ["ε∞ is 6.54 and ε₀ is 9.85, and 1/ε∞ − 1/ε₀, as a mean over directions, is 0.0515. The longitudinal polar modes that screen most lie at about 25 meV.", "Electrons, at Γ: the conductivity mass is 0.10, and α uses ⟨√m⟩² = 0.10. Summed over the polar modes, α is 0.37, and with a mean phonon of 26 meV the length √(ħ/2mω) is 37.9 Å. The polaron is bound by 9.8 meV, and its mass is 0.11.", "Holes, at Γ: the conductivity mass is 0.85, and α uses ⟨√m⟩² = 0.73, over 3 bands. Summed over the polar modes, α is 1.00, and with a mean phonon of 26 meV the length √(ħ/2mω) is 14.0 Å. The polaron is bound by 26.8 meV, and its mass is 1.0. By direction and band, the masses run from about 0.093 to 3.1 or more, so one mass stands for them only roughly.", "With so narrow a calculated gap, ε∞ and a light band's mass can be far off, and the polarons' values with them."]}, "run_times": {"this_property": ["r²SCAN+rVV10 finite-difference Γ-point phonons with their ground state (8 atoms, 108 k-points): 53 s on 16 vCPUs (AMD EPYC).", "r²SCAN DFPT permittivity and Born charges with their ground state (8 atoms, 108 k-points, 384-point k-mesh for the field's response in a reduced basis): 5.2 min on 4 vCPUs (AMD EPYC).", "r²SCAN DFPT permittivity and Born charges with their ground state (8 atoms, 500 k-points, 1,152-point k-mesh for the field's response in a reduced basis): 7.0 min on 16 vCPUs (Intel Xeon).", "r²SCAN+rVV10 single point with band energies (8 atoms, 54 k-points, bands at 49 k-points): 18 s on 4 vCPUs (AMD EPYC).", "Together these used 2.5 vCPU-hours."]}}